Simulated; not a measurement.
{"formula": "MgHf2Rh2", "space_group": "P4/mbm", "property": "relaxed structure and formation energy", "method": {"name": "r²SCAN", "program": "dft", "known_error": "On alloys and other crystals with few anions or none in our tests, it missed measured formation enthalpies by 0.05 eV per atom and volumes by 1.5% on average. Its competing phases and elements may have used any of our builds. Put on one zero, their energies agreed within 0.13 meV per atom in nine of ten, but about one magnetic run in fifty ended in another state."}, "notes": ["A learned potential took the relaxation's first steps, and DFT finished it. No distortion of lower symmetry was looked for, except any that an order of spins or orbitals brings, so the crystal may be unstable against one.", "The values with spin–orbit coupling rest on a further run, with no atom moved. All the others leave it out.", "The hull is built from a list of measured and predicted phases of these elements, in the same method. Most of those were relaxed by a learned potential and then loosely by DFT, which in a few left the potential's cell as it was.", "In our tests the cohesive energies of 22 transition metals missed by 0.4 eV per atom on average, and a compound carries its elements' errors in proportion.", "The states at the Fermi level are averaged over about 0.1 eV.", "The formation energy is relative to hcp Mg, hcp Hf and fcc Rh.", "Our list of phases has no other structure of this formula, so none was compared."], "values": {"formation_energy_eV_per_atom": -0.695, "energy_above_hull_meV_per_atom": 61, "cohesive_energy_eV_per_atom": 5.76, "band_gap_eV": 0.0, "states_at_fermi_level_per_eV_per_atom": 0.59, "unenhanced_sommerfeld_coefficient_mJ_per_K2_per_mol_of_atoms": 1.38, "density_g_per_cm3": 10.6, "volume_Å3_per_atom": 18.39, "magnetic_order": "none", "formation_energy_with_spin_orbit_eV_per_atom": -0.699, "band_gap_with_spin_orbit_eV": 0.0, "states_at_fermi_level_with_spin_orbit_per_eV_per_atom": 0.59, "dimensions_of_bonding": 3, "is_polar": false, "nearest_neighbours_Å": {"Hf–Rh": 2.71, "Mg–Rh": 2.96}, "neighbours": {"Mg": "4 Rh at 2.96 Å, 2 Mg at 3.13 Å and 8 Hf at 3.29 Å", "Hf": "6 Rh (2 at 2.71 and 4 at 2.76 Å), 3 Hf (2 at 3.13 and 1 at 3.38 Å) and 4 Mg at 3.29 Å", "Rh": "6 Hf (2 at 2.71 and 4 at 2.76 Å), 2 Mg at 2.96 Å and 3 Rh (1 at 3.03 and 2 at 3.13 Å)"}, "lowest_mixture_of_other_formulas": [{"formula": "HfRh", "space_group": "Cmcm", "share_of_atoms": 0.8, "formation_energy_eV_per_atom": -0.946, "structure_is_by_analogy": true}, {"formula": "Mg", "share_of_atoms": 0.2}], "energy_above_that_mixture_meV_per_atom": 61}, "structure": {"cell": {"a": 7.664, "c": 3.131}, "sites": [["Mg", "2a", 0, 0, 0], ["Hf", "4h", 0.1557, 0.6557, 0.5], ["Rh", "4g", 0.3603, 0.8603, 0]], "relaxed_in": "r²SCAN", "before_relaxation": {"source": "a calculated one from the Alexandria database", "space_group": "P4/mbm", "cell": {"a": 7.685, "c": 3.158}, "sites": [["Mg", "2a", 0, 0, 0], ["Hf", "4h", 0.1552, 0.6552, 0.5], ["Rh", "4g", 0.3594, 0.8594, 0]]}}, "notes_on_the_results": {"notes": ["No lower state came from starting with parallel or opposed spins. The first, coarse run had moments, which died in the relaxation."]}, "run_times": {"relaxation_and_ground_state": ["The learned potential PET-MAD, first guess at the structure, which DFT may not use (10 atoms): 9 s on 4 vCPUs (Intel Xeon).", "r²SCAN single point, 8 runs (10 atoms): from 14 s (192 k-points, light settings) to 49 s (192 k-points, spin-polarised, light settings) on 4 vCPUs, summing to 3.4 min.", "r²SCAN single point, 3 runs (20 atoms, 96 k-points, spin-polarised, light settings): 9 to 38 s each on 16 vCPUs, summing to 60 s.", "r²SCAN relaxation, 2 runs (10 atoms, 216 k-points, spin-polarised, 5 steps): 14 to 16 s each on 16 vCPUs (AMD EPYC).", "r²SCAN single point with band energies (10 atoms, 252 k-points, bands at 140 k-points): 9 s on 16 vCPUs (AMD EPYC).", "r²SCAN single point with density of states (10 atoms, 108 k-points, 864-point k-mesh for the density of states): 14 s on 4 vCPUs (AMD EPYC).", "r²SCAN+SOC single point with density of states (10 atoms, 108 k-points, 864-point k-mesh for the density of states): 30 s on 16 vCPUs (Intel Xeon).", "Together these used 49 vCPU-minutes."]}}